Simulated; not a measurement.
{"formula": "Pr3Si2O7Cl3", "space_group": "P2_1", "property": "effective masses", "method": {"name": "r²SCAN without spin–orbit coupling or phonons, as the bare bands' conductivity masses, averaged over each edge's carriers at 300 K", "program": "Our DFT code and BoltzTraP2 26.3.1"}, "notes": ["A carrier's mass is the harmonic mean over directions.", "The distance to the next band is the least at one k-point, among the states within 0.1 eV of the edge.", "Real 4f levels, which are left out, can lie within the gap, and then take the place of a band edge.", "Coordinates of k are in the reciprocal axes of the conventional cell.", "The remaining notes are on the crystal's structure and ground state.", "Pr is calculated as trivalent, with its 4f electrons held in the core, so their moment and levels are left out. Its PAW file is pslibrary's, regenerated with an added f projector that was set by agreement with VASP.", "Pr's filled 4f level can really lie above the anions' bands, and narrow the gap greatly.", "The gap in r²SCAN is usually too narrow, unless a real 4f level lies inside it."], "caution": "Some of these results are doubtful; see the notes after them.", "structure": {"cell": {"a": 5.329, "b": 12.132, "c": 7.968, "beta": 110.73}, "sites": [["Pr", "2a", 0.1115, 0, 0.0802], ["Pr", "2a", 0.1755, 0.4775, 0.4697], ["Pr", "2a", 0.3562, 0.7539, 0.7977], ["Si", "2a", 0.2208, 0.1629, 0.4351], ["Si", "2a", 0.4303, 0.0507, 0.8166], ["O", "2a", 0.0445, 0.5943, 0.6925], ["O", "2a", 0.129, 0.289, 0.4026], ["O", "2a", 0.2238, 0.9479, 0.8035], ["O", "2a", 0.2559, 0.1224, 0.638], ["O", "2a", 0.2834, 0.5132, 0.1929], ["O", "2a", 0.4429, 0.112, -0.002], ["O", "2a", 0.47, 0.1253, 0.3759], ["Cl", "2a", 0.0152, 0.755, 0.0048], ["Cl", "2a", 0.2871, 0.8781, 0.4425], ["Cl", "2a", 0.3754, 0.3817, 0.8332]], "relaxed_in": "r²SCAN", "starting_structure": "a measured one from the Crystallography Open Database"}, "values": {"electron_mass_mₑ": 1.5, "electron_masses_by_direction_mₑ": {"along b": 0.71, "at 5° from a": 2.7, "at 5° from the normal to the ab plane": 4.8}, "electron_density_of_states_mass_mₑ": 3.1, "effective_density_of_conduction_states_at_300_K_per_cm3": 1.4e+20, "conduction_bottom_at": "zone-boundary point k = (0.5, 0, 0)", "distance_to_the_next_conduction_band_eV": 0.0, "hole_mass_mₑ": 8.0, "hole_masses_by_direction_mₑ": {"along b": 6.6, "at 12° from a": 8.8, "at 12° from the normal to the ab plane": 9.0}, "hole_density_of_states_mass_mₑ": 8.7, "effective_density_of_valence_states_at_300_K_per_cm3": 6.4e+20, "valence_top_at": "near k = (0.15, 0, −0.19)", "distance_to_the_next_valence_band_eV": 0.0}, "ground_state": {"method": "r²SCAN", "program": "our DFT code", "energy_above_hull_meV_per_atom": 1, "magnetic_order_without_4f_moments": "none"}, "notes_on_the_results": {"on_the_method": {"known_error": "We have no test on bands as narrow as its holes', whose masses depend strongly on the functional, and whose real carriers often hop as small polarons."}}, "run_times": {"this_property": ["Our DFT code, r²SCAN single point with band energies, 5 runs (30 atoms, 24 k-points): from 25 s (bands at 42 k-points) to 2.2 min (bands at 320 k-points) on 16 vCPUs (AMD EPYC), summing to 8.1 min.", "Our DFT code, r²SCAN single point with band energies, 2 runs (30 atoms, 24 k-points): 31 s (bands at 1 k-point) and 32 s (bands at 5 k-points) on 4 vCPUs (AMD EPYC).", "BoltzTraP2, band interpolation and Boltzmann transport (30 atoms, 14 bands, 531 irreducible k-points): 14 s on 4 vCPUs (Intel Xeon).", "Together these used 2.2 vCPU-hours."]}}